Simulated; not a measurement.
{"step": "(CH3)3CNH2* → (CH3)3CNH* + H*", "face": "ε-TaN(10-11)", "about": "Part of a network of reactions for the thermal atomic layer deposition of TaN on itself. The slab was cut from the crystal at rev-vdW-DF2's lattice (a = 5.210, c = 2.913 Å), and is 9.2 Å thick, with its lowest 58% of atoms held and N outermost. In rev-vdW-DF2 it had the lowest surface energy of 12 endings with the film's own formula, of 4 low-index faces that aren't polar, each in its smallest cell. In rev-vdW-DF2's tests of this slab with Cl, CO and an adatom, a finer k-mesh than the energies' moved an energy of adsorption by up to 0.02 eV (0.7%), a wider cell (where the site was the same) by 0.006 eV (0.3%), and more held layers by 0.03 eV (1.1%), where the percentages are of those energies' mean size. Vibrations are taken on a rigid slab, so by the reduced mass the stretch of a bond to one of its N, other than H's, can be a quarter or more too low. The film is taken to be this form of the crystal, though it may grow in another, or be amorphous.", "method": "Plane-wave PAW DFT in our DFT code. rev-vdW-DF2 made the structures and vibrations, from starts that learned potentials proposed, and r²SCAN+rVV10, optB88-vdW and RPBE are single points on those structures. optB88-vdW is close kin to rev-vdW-DF2, so their agreement shows little, and RPBE has no dispersion, so it binds large fragments too weakly. A star marks what is adsorbed. Each fragment is alone in its cell on a clean face, where a film that grows is crowded and rough. Energies are electronic, with no zero-point energy unless they say so. The slab is Ta48N48, with its lowest 56 atoms held, in a cell of 1.12 nm² by 27.5 Å, with a dipole correction. Its k-mesh is 2×2 shifted for structures and 3×3 shifted for energies, which are extrapolated from a Gaussian smearing of 0.2 eV. Each energy had a search for lower electronic states. rev-vdW-DF2's also tested for a magnet, and the other methods have spin only where it found one. Wavenumbers are with the slab held still, so by the reduced mass the stretch of a bond to one of its atoms is too low, by up to about half where that atom is much the lighter. Reactants and products are each at their lowest found, and apart, from runs that aren't among those timed here. Free molecules and solids were relaxed in rev-vdW-DF2 too, in cells and meshes of their own, and each method has one cutoff for them and the slab. Atoms count as bonded within 1.22 times the sum of their covalent radii plus 0.1 Å, and hollows of different stacking aren't told apart.", "search": "The learned potential PET-MAD began 18 scans and 40 guesses with the bonds half made, and refined the lowest, which it also tried at 24 other places. Another learned potential climbed from 32 copies of the lowest tops. DFT tried 3 of the lowest paths, and a lower one may exist. Moves between sites and conformers are taken to be faster than the step. One calculator jumped between all these structures, which is the likely cause of any warning on its trajectory's energy.", "known_errors": ["Against 15 barriers of small molecules on Ru, Rh, Ir and NiAl, derived from measurements (three are those of functionals that match molecular beams, one of them RPBE), the mean absolute error was 0.41 eV (46% of the mean size) in rev-vdW-DF2, 0.50 (55%) in r²SCAN+rVV10, 0.35 (39%) in optB88-vdW and 0.16 (18%) in RPBE. On average rev-vdW-DF2 put the 7 from the gas 0.56 eV (77%) too low, the 5 splittings on the surface 0.29 eV (31%) too low and the 3 recombinations 0.28 eV (22%) too high. In rev-vdW-DF2, 29 differences between them of over 0.2 eV (0.87 on average) were 58% off, and 86% had the right sign. So rev-vdW-DF2 missed our pass mark (0.2 eV and 25%, with differences under 50% off and 85% right in sign). RPBE met it. Trends between faces are barely tested. No measured case had a halogen, a precursor or a large ligand, or was on Mo or a silicide.", "A random 162 steps were searched again on PET-MAD alone, about three times as hard and from another seed. In rev-vdW-DF2 its top was over 0.1 eV lower (about 14% of a typical barrier) in 24, and that much higher in 11. Only 10 of the lower ones were converged saddles that lead to the products, and those were at most 0.5 eV lower.", "As a test of the program alone, VASP made r²SCAN+rVV10 single points on the same structures for 1099 steps of smaller fragments without spin. Its barriers differed from our DFT code's by a mean 0.004 eV (0.6% of their mean size), and by at most 0.03."], "outcome": "The top is a saddle that was converged on DFT's forces, with a negative curvature along its mode. DFT relaxations from its two sides gave the structures before and after it. Those could stop at 0.05 eV/Å, so either may be a shelf and no true minimum.", "top_above_the_reactants_eV": {"rev-vdW-DF2": 0.82, "r²SCAN+rVV10": 0.86, "optB88-vdW": 0.85, "RPBE": 0.87, "range": "0.05 eV, 6% of their mean size (0.04 eV without RPBE)"}, "top_above_the_free_molecule_eV": {"rev-vdW-DF2": -1.14, "r²SCAN+rVV10": -1.3, "optB88-vdW": -1.22, "RPBE": -0.18, "range": "1.12 eV, 117% of their mean size (0.16 eV without RPBE)", "signs": "agree"}, "reaction_energy_eV": {"rev-vdW-DF2": -1.09, "r²SCAN+rVV10": -1.16, "optB88-vdW": -1.12, "RPBE": -0.76, "range": "0.40 eV, 39% of their mean size (0.07 eV without RPBE)", "signs": "agree"}, "rates": {"about": "By transition-state theory, at kT/h over the highest in free energy of the top and the two sides, with no tunnelling, diffusion or count of equivalent paths. Where two fragments meet, a constant is per site, and is to be multiplied by both coverages. The adsorbate's atoms vibrate harmonically on a rigid slab, with imaginary modes and those under 50 cm⁻¹ raised to that, which understates the entropy of what is loosely bound.", "°C": [200, 300, 400], "forward": {"rev-vdW-DF2_zero_point_change_to_the_top_eV": -0.19, "rev-vdW-DF2_prefactor_over_the_top_at_300_°C_per_s": "6.5e+12", "log10_rate_constant_per_s": {"rev-vdW-DF2": [6.1, 7.3, 8.2], "r²SCAN+rVV10": [5.7, 7.0, 7.9], "optB88-vdW": [5.7, 7.0, 7.9], "RPBE": [5.5, 6.8, 7.8], "range": [0.6, 0.5, 0.4], "range_without_RPBE": [0.4, 0.3, 0.3]}}, "backward": {"rev-vdW-DF2_zero_point_change_to_the_top_eV": -0.04, "rev-vdW-DF2_prefactor_over_the_top_at_300_°C_per_s": "2.3e+13", "log10_rate_constant_per_s": {"rev-vdW-DF2": [-6.6, -3.1, -0.6], "r²SCAN+rVV10": [-7.8, -4.0, -1.4], "optB88-vdW": [-7.3, -3.6, -1.0], "RPBE": [-3.6, -0.6, 1.5], "range": [4.2, 3.4, 2.9], "range_without_RPBE": [1.2, 0.9, 0.8]}}, "from_the_gas": {"about": "Of an ideal gas that is trapped at every collision, and then either leaves or takes this step, on 15 sites a nm².", "collisions_per_site_and_s_at_10_Pa": [9400.0, 8600.0, 7900.0], "log10_chance_per_collision": {"rev-vdW-DF2": [0.0, 0.0, 0.0], "r²SCAN+rVV10": [0.0, 0.0, 0.0], "optB88-vdW": [0.0, 0.0, 0.0], "RPBE": [-1.6, -2.0, -2.2], "range": [1.6, 2.0, 2.2], "range_without_RPBE": [0.0, 0.0, 0.0]}}}, "in_rev-vdW-DF2": {"apart": {"(CH3)3CNH2*": "N to 1 Ta", "(CH3)3CNH*": "N to 2 Ta", "H*": "H to 2 Ta"}, "along_the_path": {"before": {"eV_against_the_top_on_the_structures_mesh": -0.79, "parting_N14–H16_Å": 1.03, "bonded": "N to 1 Ta"}, "top": {"eV_against_the_top_on_the_structures_mesh": 0.0, "parting_N14–H16_Å": 1.35, "bonded": "N to 1 Ta; H to 1 Ta"}, "after": {"eV_against_the_top_on_the_structures_mesh": -1.74, "parting_N14–H16_Å": 2.39, "bonded": "N to 2 Ta; H to 2 Ta"}}, "at_the_top": {"bonds_to_the_slab_Å": {"N14–Ta(s)": [2.13], "H16–Ta(s)": [1.97]}, "own_bonds_Å": {"C1–C5": 1.53, "C5–C6": 1.53, "C5–C10": 1.53, "C5–N14": 1.49, "N14–H16": 1.35}, "bader_charge_e": -0.33, "bader_charges_e": {"C1": 0.01, "C5": 0.34, "C6": 0.01, "C10": 0.02, "N14": -1.09}, "work_function_eV": {"clean": 4.28, "with_it": 3.69}, "d_band_centre_of_the_bonded_atoms_when_clean_eV": 0.78, "largest_move_of_a_slab_atom_Å": 0.09, "wavenumbers_cm-1": "1357i 30 43 56 128 160 226 233 283 290 348 359 449 454 544 650 759 893 901 920 938 981 1017 1035 1170 1182 1210 1320 1346 1352 1379 1422 1427 1433 1446 1451 1464 1554 2928 2936 2941 2994 3004 3006 3012 3018 3027 3255", "structure_Å": "C1 0.00 0.00 2.82; H2 0.34 -0.19 3.85; H3 0.40 0.97 2.49; H4 0.41 -0.79 2.18; C5 -1.53 0.00 2.80; C6 -2.07 -1.37 3.23; H7 -3.17 -1.38 3.19; H8 -1.69 -2.16 2.56; H9 -1.76 -1.60 4.25; C10 -2.08 1.11 3.70; H11 -1.77 0.94 4.74; H12 -3.18 1.14 3.66; H13 -1.69 2.09 3.38; N14 -2.01 0.30 1.42; H15 -3.04 0.20 1.39; H16 -1.31 -0.60 0.69; Ta(s) -1.34 0.97 -0.48"}}, "notes": ["No barrier was sought between the gas and its adsorbed state."], "run_times": ["a search for a fragment's poses with the learned potential PET-MAD (112 atoms): 893 s on 16 vCPUs (AMD EPYC).", "a search for a step's saddles with the learned potential PET-MAD (112 atoms): 1,089 s on 16 vCPUs (AMD EPYC).", "rev-vdW-DF2 search for a saddle and its ends in our DFT code, with the learned potential PET-MAD choosing the steps (112 atoms): 1,697 s on 16 vCPUs (AMD EPYC).", "rev-vdW-DF2 relaxation of a slab in our DFT code (96 atoms): 72 s on 16 vCPUs (AMD EPYC).", "rev-vdW-DF2 single point on a slab in our DFT code, with a search for lower electronic states, 3 runs (96 to 112 atoms): 88 to 674 s each on 16 vCPUs (AMD EPYC, Intel Xeon).", "r²SCAN+rVV10 single point on a slab in our DFT code, with a search for lower electronic states, 2 runs (96 to 112 atoms): 280 to 341 s each on 16 vCPUs (AMD EPYC).", "optB88-vdW single point on a slab in our DFT code, with a search for lower electronic states, 2 runs (96 to 112 atoms): 127 to 169 s each on 16 vCPUs (Intel Xeon).", "RPBE single point on a slab in our DFT code, with a search for lower electronic states, 2 runs (96 to 112 atoms): 103 to 135 s each on 16 vCPUs (AMD EPYC, Intel Xeon).", "searches for saddles and their ends with a learned potential, and not DFT (112 atoms): 38 s on one shared H100.", "rev-vdW-DF2 force constants of an adsorbate by finite differences in our DFT code, 3 runs (112 atoms): 838 to 1,068 s each on 16 vCPUs (AMD EPYC, Intel Xeon)."]}